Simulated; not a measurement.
{"formula": "Sr2Cu3GaSn4", "space_group": "P-4m2", "property": "plasma frequency and Fermi velocity", "method": {"name": "r²SCAN", "program": "The DFT code and BoltzTraP2 26.3.1", "known_error": "In our tests on 28 metals, its plasma frequencies missed the measured ones by 13% in the median and were mostly too high, most of all in the magnets Fe and FeSn, at 1.7 and 2.6 times the measured."}, "notes": ["BoltzTraP2 interpolated the bands from 3927 irreducible k-points. The sums over the Fermi surface are at 300 K, without spin–orbit coupling. The plasma frequency is Drude's, unscreened. All electrons are taken to have one mean free path λ, which isn't calculated. Correlations that make electrons heavier are left out."], "structure": {"cell": {"a": 4.506, "c": 11.193}, "sites": [["Sr", "2g", 0, 0.5, 0.249], ["Cu", "1a", 0, 0, 0], ["Cu", "2g", 0, 0.5, 0.6322], ["Ga", "1b", 0.5, 0.5, 0], ["Sn", "1c", 0.5, 0.5, 0.5], ["Sn", "1d", 0, 0, 0.5], ["Sn", "2g", 0, 0.5, 0.8627]], "relaxed_in": "r²SCAN", "starting_structure": "a calculated one from the Alexandria database"}, "values": {"plasma_frequency_eV": 4.75, "rms_fermi_velocity_1e5_m_per_s": 7.54, "resistivity_times_mean_free_path_1e-16_ohm_m2": 17.4, "lowest_plasma_frequency_eV": 2.99, "highest_plasma_frequency_eV": 5.43, "resistivity_times_mean_free_path_along_best_axis_1e-16_ohm_m2": 13.9, "resistivity_times_mean_free_path_along_worst_axis_1e-16_ohm_m2": 35.5}, "ground_state": {"method": "r²SCAN", "program": "dft", "energy_above_hull_meV_per_atom": 34, "magnetic_order": "none"}, "notes_on_the_results": {"notes": ["The plasma frequency is 5.43 eV in the ab plane and 2.99 along c, with a root mean square of 4.75. On their own k-mesh, these sums have 0.35 states per eV and atom at the Fermi level.", "The resistivity times λ is 13.9 × 10⁻¹⁶ Ω m² in the ab plane and 35.5 along c, with a harmonic mean of 17.4."]}, "run_times": {"this_property": ["r²SCAN single point with band energies (10 atoms, 196 k-points, bands at 42 k-points): 26 s on 4 vCPUs (AMD EPYC).", "r²SCAN single point with band energies, 12 runs (10 atoms, 196 k-points): from 14 s (bands at 234 k-points) to 70 s (bands at 1,507 k-points) on 16 vCPUs (AMD EPYC), summing to 8.3 min.", "BoltzTraP2, band interpolation and Boltzmann transport, 5 runs (10 atoms, 4 bands): from 5 s (105 irreducible k-points) to 17 s (1,507 irreducible k-points) on 4 vCPUs (Intel Xeon), summing to 42 s.", "BoltzTraP2, band interpolation and Boltzmann transport (10 atoms, 4 bands, 3,927 irreducible k-points): 72 s on 32 vCPUs (AMD EPYC).", "Together these used 2.9 vCPU-hours."]}}